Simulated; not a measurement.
{"formula": "Fe4Pt5", "space_group": "I4/mmm", "property": "magnetocrystalline anisotropy and orbital moments", "method": {"name": "r²SCAN with spin–orbit coupling, in the projected form, by second variation, summed by tetrahedra, without the spins' canting", "program": "dft", "known_error": "On 20 ferromagnetic metals in our tests, given their measured structures and orders, it had the measured easy direction for 16 and the anisotropy constant within a factor of two for 10, but another order can reverse its sign. r²SCAN has no unique form for spins that can tilt. On 60 random magnets with small cells, in the DFT code but with smearing, older PAW data and coarser k-meshes, the spin–orbit part in its multicollinear form, which we trust less, differed from the projected form's by a median of 21%, and had the other sign for 6."}, "notes": ["The anisotropy is for 0 K, and includes the dipolar energy. We haven't tested the orbital moments against measurements.", "An element's sites are numbered as they come in the structure.", "The remaining notes are on the crystal's structure and ground state.", "r²SCAN puts the magnetic metals Cr, Fe and Co too low in energy beside many of their compounds, so one that has been made can seem unstable, most of all where that element is among its competing phases.", "r²SCAN can give a metal moments that are too large, or that the real one lacks, and can choose the wrong order."], "caution": "Some of these results are doubtful; see the notes after them.", "values": {"anisotropy_constant_MJ_per_m3": -0.85, "anisotropy_energy_meV_per_magnetic_atom": -0.17, "easy_plane_at_right_angles_to": "c", "direction_is_clear_of_the_k_point_error": true, "field_that_turns_it_out_of_the_plane_T": 1.6, "spin_magnetisation_T": 1.37, "orbital_moments_μB": {"spins along c": {"Fe": 0.074, "Pt1": 0.092, "Pt2": 0.079}, "spins along a": {"Fe": 0.075, "Pt1": 0.086, "Pt2": 0.086}}}, "structure": {"cell": {"a": 8.023, "c": 3.973}, "sites": [["Fe", "8i", 0.3349, 0, 0], ["Pt", "2a", 0, 0, 0], ["Pt", "8h", 0.3295, 0.3295, 0]], "relaxed_in": "r²SCAN", "starting_structure": "a calculated one from the Alexandria database"}, "ground_state": {"method": "r²SCAN", "program": "dft", "energy_above_hull_meV_per_atom": 82, "magnetic_order": "ferromagnetic", "kind_of_order_is_decided_in_this_method": false}, "notes_on_the_results": {"notes": ["Spin–orbit coupling is added to the collinear state by second variation. In r²SCAN the spin moments within atomic spheres are Fe 3.34, Pt1 0.41, Pt2 0.42 μB. The magnetic atoms are taken to be those of Fe.", "The spins lie in the plane at right angles to c. Along c they cost 0.169 meV per magnetic atom more, so K = −0.85 MJ/m³, to within about 0.23 from the k-points and how they are summed.", "In meV per magnetic atom, the energy along a less that along c is made of −0.103 from spin–orbit coupling in second variation with smearing, −0.090 from removing the smearing and +0.024 from the dipolar fields between the atoms (without a sample's shape). Half the change in each element's spin–orbit energy is Fe +0.337, Pt −0.454. That splits what two elements cause together equally between them, and would add up to the first part if second order were exact. The shares leave out what removing the smearing adds, so they are at best a rough guide to which element causes the anisotropy.", "Orbital moments are means over a site's atoms, projected on orthogonalised (Löwdin) atomic orbitals, in second variation, and positive where parallel to the atom's spin.", "As a magnet it has no easy axis, and so no magnetic hardness.", "The elements' parts nearly cancel, so second variation may be far off a self-consistent result.", "The dipolar part is summed over the spin density of the run without spin–orbit coupling. It leaves out each atom's field on itself, taking an atom to be all the points that lie nearest to it.", "In its projected form, r²SCAN sees the spin density only along the direction that is being tested, so a tilt of the spins away from that direction has no exchange field. Symmetry lets the spins cant when they lie along some of these directions. The projected form leaves out the energy of that canting, which can exceed the whole anisotropy, and reverse its sign.", "The finest k-mesh has 9,720 points. The directions' energies are summed on it by tetrahedra, which have no smearing but converge more slowly with the k-mesh. The density, the spin and orbital moments and the elements' shares have a Gaussian smearing of 0.1 eV. The PAW data and the cutoff, of 627 eV, are the defaults of the DFT code.", "The remaining notes are on the crystal's structure and ground state.", "The magnetic order is undecided, since the lowest states are too close to rank with confidence."]}, "run_times": {"this_property": ["r²SCAN single point (9 atoms, 360 k-points, spin-polarised): 28 s on 4 vCPUs (Intel Xeon).", "NumPy and SciPy, dipolar sum over the spin density: 7 s on 4 vCPUs (Intel Xeon).", "r²SCAN single point with force-theorem magnetic anisotropy, continued from the converged state, 2 runs (9 atoms, 360 k-points, spin-polarised): 5.1 min (2,880-point k-mesh for the non-self-consistent bands) and 10 min (9,720-point k-mesh for the non-self-consistent bands) on 4 vCPUs (Intel Xeon).", "Together these used 63 vCPU-minutes."]}}